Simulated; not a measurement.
{"property": "core-level binding energies and their shifts (XPS)", "surface": "bare Si(100), with buckled dimers (p(2×2))", "species": "Sn(NMe2)4 (tetrakis(dimethylamido)tin), after a reaction on the surface. It is split into C6H18N3Sn (bonded to the surface's Si) and C2H6N (bonded to the surface's Si). Within the adsorbate 1 Sn–N bond opened.", "structure_from": "r²SCAN+rVV10 in our DFT code relaxed it, after a search with a learned potential. That search was for the whole adsorbate and met this product on the way, so other products may lie lower, and the barrier to it wasn't calculated. In that functional it lies at -6.16 eV from the clean slab and the free adsorbate.", "series": ["Core levels of the products of the adsorption of the compounds M(NMe2)4 on bare Si(100), with buckled dimers (p(2×2)), changing the central atom M", "Core levels of the products of the adsorption of Sn(NMe2)4 on the bare (100) faces of group IV, changing the crystal", "Core levels of the products of the adsorption of Sn(NMe2)4 on Si(100), changing how the surface is ended"], "slab": "The slab was cut from the bulk crystal, with 7 atomic layers and an H-capped back. The lowest 2 layers and their H are held. Here its cell has 56 Si, 40 H, Sn, 8 C and 4 N in all, on 1.18 nm², which makes 0.85 of the added species per nm². The p(2×2) buckling stands in for the real face's closely related c(4×2).", "definition": "A binding energy is the energy that takes one electron out of that atom's core shell, with the other electrons relaxed and the nuclei held, as in the main line of an X-ray photoelectron spectrum (XPS). It counts from the clean face's vacuum level, with the substrate's own lines held where they are on the clean face, as spectra are aligned in practice. A measured spectrum counts from the sample's Fermi level, and so lies several eV lower, so it's the distances between the lines here, the substrate's included, that compare with one. A shift is this line less the other, so that a positive one is a higher binding energy. Its initial-state part is the change in the depth of the shell's Kohn–Sham level without a hole, and its final-state part is the rest, which is negative where the hole is better screened. Satellites, multiplets and vibrations are left out.", "method": "Plane-wave PAW DFT in VASP 6.6.1, in r²SCAN, HSE06 and PBEsol, all on that one structure, with a cutoff of 450 eV, real-space projectors, Gaussian smearing of 0.05 eV, a shifted 2×2 mesh, and the Coulomb kernel cut off across the vacuum. The PAW files are Si_GW, H, Sn_d, C and N_GW. Each energy is the difference of two self-consistent total energies, with and without the hole (ΔSCF). The hole is spherical and has no spin, and the rest of the core is frozen. The runs have no spin. The electron leaves the slab. Our own classical correction turns the thin slab, with a hole in every cell, into a thick solid with one hole. It treats the hole as a charge in a layered dielectric (after Komsa and Pasquarello, Phys. Rev. Lett. 110, 095505, 2013), whose permittivity is the slab's own answer to a field in r²SCAN. With a hole the bands' fillings are held, with few or no empty bands, so VASP's warnings of too few bands and of their order are expected. The energy is minimised until a step gains under 3 meV, or for at most 16 steps (twice, if those still gain over 30), in PBEsol from the ground state's orbitals, and then in each other functional from the last one's. That aims at the state which grows out of the ground state, though where the hole pulls an empty level down, electrons can drift into it. HSE06 took one point of that mesh, plus r²SCAN's change from there to the whole mesh. Charges are Bader's, from critic2, and count the hole's own. They're only a rough guide to a shift, since a hole makes its atom's basin swell, and the border between two atoms of one element moves easily. So a species' gain of Bader electrons overstates what the hole draws from the slab, most of all where its atom is bonded to the surface. A bond here is a distance within about 0.4 Å of the sum of two covalent radii.", "scale": "The calculation gives only differences, so each functional is made to match one measured line of each element, which no shift depends on: Sn 3d5/2 at 484.9 eV from the Fermi level in white tin (as given by the X-Ray Data Booklet), with HSE06 made to match r²SCAN on SnMe4 gas instead; N 1s at 405.52 eV in NH3 gas (as given by Jana and Herbert, 2023); C 1s at 290.84 eV in CH4 gas (as given by Wang and Chong, 2025); Si 2p3/2 at 107.1 eV in SiH4 gas (our estimate from the 107.3 eV that Ozaki et al., 2016 give for Si 2p, which we take for the doublet's centre). ", "known_errors": "Our lab check was on bare and ended faces of Si, Ge, diamond and SiC, small organic molecules on Si and Ge, and bare III–V faces. r²SCAN missed 31 measured shifts between two lines of one element in one sample by 0.12 eV on average, or 25% of their mean size (HSE06 by 0.12 eV and PBEsol by 0.14 eV), and by 0.6 at most, and had the right sign in 24 of the 25 of 0.2 eV or more. It missed 6 distances between lines of unlike elements by 0.17 eV on average, or 0.06% (HSE06 by 0.16 eV and PBEsol by 0.24 eV), and by 0.3 at most. In a change of those from one species or surface to another it missed by 0.23 eV, or 25% of the changes' mean size. That met our own marks. It had no case like this one, with such a species on this sort of substrate, so these values' errors may be larger. The scale of Sn is set in a metallic crystal, and carries over to other materials less well. On such scales r²SCAN's binding energies of gases were off from measurements by -0.1 to +0.1 eV for Sn, -1.2 to -0.3 eV for Ti, -1.1 to -0.3 eV for Cr, +0.3 to +0.4 eV for Fe and +0.2 to +0.9 eV for Co (at most 0.3%), and no other element was tested. A distance between such a line and another element's has that error too, and shifts between like compounds should be surer. On the molecules by which we chose the PAW files, r²SCAN's shifts differed on average from those of all-electron PySCF, whose whole core relaxes, by 0.03 eV for Sn (1%; 5 molecules; 0.17 eV in the final-state part alone), 0.04 eV for N (1%; 8 molecules; 0.02 eV in the final-state part alone), 0.05 eV for C (1%; 10 molecules; 0.03 eV in the final-state part alone) and 0.18 eV for Si (7%; 6 molecules; 0.11 eV in the final-state part alone). In tests on a few insulators and semiconductors, a line moved by 0.03 eV on average and 0.16 at most with the holes twice as far apart, at the same coverage (21 holes, in PBEsol); by 0.03 eV on average and 0.10 at most with a thicker slab (9 holes, in PBEsol); by 0.01 eV on average and 0.08 at most with a finer k-mesh (15 holes, in PBEsol); by 0.03 eV on average and 0.13 at most with a cutoff of 600 eV and exact projectors (9 holes, in r²SCAN). No shift of a surface species from a free molecule was checked against measurements, and such a one also has the error of the face's vacuum level. The lines are for this coverage, and include the field of the species in the other cells. In three PBEsol tests outside metals, a quarter of the coverage moved a line by 0.14 to 0.37 eV, or 14 to 27% of the species' change to the vacuum level. A line also depends on its structure: bonds 0.02 Å shorter moved one molecule's Hf 4f by 0.22 eV.", "substrate": {"about": "Its own lines are of a hole on one atom near the clean slab's middle, which is only 4 Å under its outermost atoms, moved by their initial-state shifts to the mean of that element's atoms there.", "binding_energy_eV": {"Si 2p3/2": {"r²SCAN": 104.24, "HSE06": 104.29, "PBEsol": 104.34}}, "standard_deviation_of_those_atoms'_levels_in_r²SCAN_eV": {"Si": 0.17}, "electronic_permittivity_in_the_slab's_middle_in_r²SCAN": 12.1, "change_of_the_vacuum_level_from_the_clean_face's_in_r²SCAN_eV": -1.33}, "lines": [{"line": "Sn 3d5/2", "atom": "Sn1", "which_is": "Sn in C6H18N3Sn, bonded to 3 N", "atoms_like_it_with_itself": 1, "bond_lengths_ang": {"N": [2.07, 2.39, 2.41]}, "height_over_the_clean_face's_outermost_heavy_atom_ang": 2.5, "binding_energy_eV": {"r²SCAN": 491.46, "HSE06": 491.56, "PBEsol": 491.19}, "shifts": [{"from": "free Sn(NMe2)4's Sn bonded to 4 N", "eV": {"r²SCAN": -0.02, "HSE06": -0.02, "PBEsol": -0.13}, "initial-state_part_in_r²SCAN_eV": 1.5, "final-state_part_in_r²SCAN_eV": -1.52}], "in_r²SCAN": {"bader_charge_without_and_with_the_hole_e": [1.18, 1.45], "species'_gain_of_bader_electrons_with_the_hole": 0.3, "correction_for_the_hole's_images_already_included_eV": 2.97}}, {"line": "N 1s", "atom": "N2", "which_is": "N in C6H18N3Sn, bonded to 2 C and Sn, and to Si of the surface", "atoms_like_it_with_itself": 2, "bond_lengths_ang": {"C": [1.48, 1.48], "Sn": [2.41], "surface Si": [1.84]}, "height_over_the_clean_face's_outermost_heavy_atom_ang": 1.4, "binding_energy_eV": {"r²SCAN": 404.34, "HSE06": 404.35, "PBEsol": 404.37}, "shifts": [{"from": "free Sn(NMe2)4's N bonded to 2 C and Sn", "eV": {"r²SCAN": 0.96, "HSE06": 0.91, "PBEsol": 0.83}, "initial-state_part_in_r²SCAN_eV": 2.75, "final-state_part_in_r²SCAN_eV": -1.79}], "in_r²SCAN": {"bader_charge_without_and_with_the_hole_e": [-1.49, -1.33], "species'_gain_of_bader_electrons_with_the_hole": 0.22, "correction_for_the_hole's_images_already_included_eV": 2.84}}, {"line": "C 1s", "atom": "C3", "which_is": "C in C6H18N3Sn, bonded to 3 H and N", "atoms_like_it_with_itself": 6, "bond_lengths_ang": {"H": [1.09, 1.09, 1.1], "N": [1.48]}, "height_over_the_clean_face's_outermost_heavy_atom_ang": 1.4, "binding_energy_eV": {"r²SCAN": 290.84, "HSE06": 290.83, "PBEsol": 290.7}, "shifts": [{"from": "free Sn(NMe2)4's C bonded to 3 H and N", "eV": {"r²SCAN": -0.13, "HSE06": -0.16, "PBEsol": -0.25}, "initial-state_part_in_r²SCAN_eV": 1.68, "final-state_part_in_r²SCAN_eV": -1.81}], "in_r²SCAN": {"bader_charge_without_and_with_the_hole_e": [0.36, -0.81], "species'_gain_of_bader_electrons_with_the_hole": 0.16, "range_of_the_like_atoms'_initial-state_shifts_from_this_one_eV": [-0.33, 0.16], "correction_for_the_hole's_images_already_included_eV": 2.83}}, {"line": "N 1s", "atom": "N4", "which_is": "N in C2H6N, bonded to 2 C, and to Si of the surface", "atoms_like_it_with_itself": 1, "bond_lengths_ang": {"C": [1.45, 1.45], "surface Si": [1.74]}, "height_over_the_clean_face's_outermost_heavy_atom_ang": 1.3, "binding_energy_eV": {"r²SCAN": 403.5, "HSE06": 403.5, "PBEsol": 403.55}, "shifts": [{"from": "free Sn(NMe2)4's N bonded to 2 C and Sn", "eV": {"r²SCAN": 0.12, "HSE06": 0.06, "PBEsol": 0.01}, "initial-state_part_in_r²SCAN_eV": 1.54, "final-state_part_in_r²SCAN_eV": -1.42}], "in_r²SCAN": {"bader_charge_without_and_with_the_hole_e": [-1.57, -1.35], "species'_gain_of_bader_electrons_with_the_hole": 0.22, "correction_for_the_hole's_images_already_included_eV": 2.8}}, {"line": "N 1s", "atom": "N5", "which_is": "N in C6H18N3Sn, bonded to 2 C and Sn", "atoms_like_it_with_itself": 1, "bond_lengths_ang": {"C": [1.44, 1.45], "Sn": [2.07]}, "height_over_the_clean_face's_outermost_heavy_atom_ang": 4.1, "binding_energy_eV": {"r²SCAN": 403.13, "HSE06": 403.1, "PBEsol": 403.23}, "shifts": [{"from": "free Sn(NMe2)4's N bonded to 2 C and Sn", "eV": {"r²SCAN": -0.25, "HSE06": -0.34, "PBEsol": -0.32}, "initial-state_part_in_r²SCAN_eV": 1.1, "final-state_part_in_r²SCAN_eV": -1.35}], "in_r²SCAN": {"bader_charge_without_and_with_the_hole_e": [-1.29, -1.21], "species'_gain_of_bader_electrons_with_the_hole": 0.23, "correction_for_the_hole's_images_already_included_eV": 3.27}}, {"line": "C 1s", "atom": "C6", "which_is": "C in C2H6N, bonded to 3 H and N", "atoms_like_it_with_itself": 1, "bond_lengths_ang": {"H": [1.09, 1.1, 1.1], "N": [1.45]}, "height_over_the_clean_face's_outermost_heavy_atom_ang": 1.7, "binding_energy_eV": {"r²SCAN": 290.58, "HSE06": 290.57, "PBEsol": 290.46}, "shifts": [{"from": "free Sn(NMe2)4's C bonded to 3 H and N", "eV": {"r²SCAN": -0.39, "HSE06": -0.41, "PBEsol": -0.48}, "initial-state_part_in_r²SCAN_eV": 1.22, "final-state_part_in_r²SCAN_eV": -1.61}], "in_r²SCAN": {"bader_charge_without_and_with_the_hole_e": [0.39, -0.77], "species'_gain_of_bader_electrons_with_the_hole": 0.17, "correction_for_the_hole's_images_already_included_eV": 2.84}}, {"line": "C 1s", "atom": "C7", "which_is": "C in C2H6N, bonded to 3 H and N", "atoms_like_it_with_itself": 1, "bond_lengths_ang": {"H": [1.09, 1.1, 1.1], "N": [1.45]}, "height_over_the_clean_face's_outermost_heavy_atom_ang": 2.1, "binding_energy_eV": {"r²SCAN": 291.02, "HSE06": 291.01, "PBEsol": 290.87}, "shifts": [{"from": "free Sn(NMe2)4's C bonded to 3 H and N", "eV": {"r²SCAN": 0.05, "HSE06": 0.03, "PBEsol": -0.07}, "initial-state_part_in_r²SCAN_eV": 1.59, "final-state_part_in_r²SCAN_eV": -1.54}], "in_r²SCAN": {"bader_charge_without_and_with_the_hole_e": [0.38, -0.76], "species'_gain_of_bader_electrons_with_the_hole": 0.2, "correction_for_the_hole's_images_already_included_eV": 2.9}}, {"line": "Si 2p3/2", "atom": "Si8", "which_is": "surface Si bonded to 3 Si, and to N of the species", "atoms_like_it_with_itself": 3, "bond_lengths_ang": {"Si": [2.36, 2.37, 2.39], "species N": [1.85]}, "height_over_the_clean_face's_outermost_heavy_atom_ang": -0.4, "binding_energy_eV": {"r²SCAN": 104.87, "HSE06": 104.94, "PBEsol": 104.9}, "shifts": [{"from": "the substrate's own line", "eV": {"r²SCAN": 0.63, "HSE06": 0.65, "PBEsol": 0.56}, "initial-state_part_in_r²SCAN_eV": 0.48, "final-state_part_in_r²SCAN_eV": 0.15}], "in_r²SCAN": {"bader_charge_without_and_with_the_hole_e": [0.57, -0.45], "range_of_the_like_atoms'_initial-state_shifts_from_this_one_eV": [-0.01, 0.11], "correction_for_the_hole's_images_already_included_eV": 2.61}}], "agreement_of_the_functionals": {"shifts_whose_sign_they_agree_on": 5, "shifts_whose_sign_they_disagree_on": 0, "other_shifts_within_0.1_eV_of_zero_in_one_or_more": 3, "their_mean_span": "0.11 eV, or 35% of the shifts' mean size"}, "clean_face's_top_atoms'_binding_energies_in_r²SCAN_eV": ["Si bonded to 3 Si, 0.0 Å deep: 103.74", "Si bonded to 4 Si, 1.5 Å deep: 104.27", "Si bonded to 3 Si, 0.7 Å deep: 104.46"], "structure": {"about": "In Å, with z along the outward normal. The atoms with lines are numbered, and the rest of the species and the slab's nearest atoms follow.", "cell_ang": [[10.872, 0.0, 0.0], [0.0, 10.872, 0.0], [0.0, 0.0, 26.0]], "atoms": ["Sn1 0.00 0.00 0.00", "N2 0.58 2.09 -1.06", "C3 -0.41 3.19 -1.10", "N4 3.49 -0.60 -1.18", "N5 -0.95 0.87 1.62", "C6 3.46 -1.98 -0.73", "C7 4.36 0.21 -0.34", "Si8 -1.45 -1.09 -2.83", "C -3.03 0.59 -1.31", "N -2.02 -0.48 -1.18", "C -2.58 -1.56 -0.34", "H -3.37 0.91 -0.33", "H -3.90 0.22 -1.87", "H -2.63 1.44 -1.86", "H -1.87 -2.38 -0.27", "H -3.50 -1.95 -0.78", "H -2.80 -1.17 0.66", "H 3.94 0.32 0.67", "H 4.51 1.20 -0.77", "H 5.34 -0.27 -0.23", "H 3.11 -2.04 0.31", "H 2.78 -2.58 -1.34", "H 4.46 -2.43 -0.78", "C -2.02 1.83 1.78", "C -0.53 0.35 2.91", "H -1.71 2.66 2.44", "H -2.31 2.27 0.83", "H -2.92 1.38 2.23", "H -0.16 1.15 3.57", "H 0.28 -0.38 2.79", "H -1.35 -0.15 3.44", "C 1.66 2.49 -0.13", "H -1.23 2.94 -1.77", "H 0.06 4.11 -1.47", "H -0.80 3.38 -0.10", "H 2.41 1.71 -0.07", "H 1.23 2.65 0.87", "H 2.14 3.42 -0.47", "Si 2.87 -0.08 -2.71", "Si 1.17 1.69 -2.75", "Si -0.65 0.81 -3.98", "Si -3.36 -1.85 -4.01", "Si 0.19 -2.80 -2.49", "Si 3.76 4.53 -2.51", "Si 1.81 -1.81 -3.92", "Si -2.55 -5.39 -2.55", "Si 5.34 2.99 -3.23", "Si -4.16 -3.89 -3.24", "Si 7.41 3.77 -3.93", "Si 2.07 3.56 -3.90", "Si 4.58 0.93 -4.01", "Si 0.65 -0.48 -5.46", "Si -2.07 -3.21 -5.47", "Si -2.10 2.27 -5.19", "Si -0.83 -4.42 -3.90", "Si 6.05 -0.46 -5.25"]}, "run_times": ["the ground state of a slab in VASP, in PBEsol and then r²SCAN, with its answer to a field (109 atoms): 558 s on 16 vCPUs (AMD EPYC).", "the ground state of a slab in VASP, in PBEsol and then r²SCAN and then HSE06 (109 atoms): 693 s on 16 vCPUs (AMD EPYC).", "a core hole of a slab in VASP, in PBEsol and then r²SCAN, 8 runs (109 atoms): 262 to 565 s each on 16 vCPUs (AMD EPYC, Intel Xeon).", "a core hole of a slab in VASP, in PBEsol and then r²SCAN and then HSE06, 8 runs (109 atoms): 426 to 741 s each on 16 vCPUs (AMD EPYC, Intel Xeon)."]}